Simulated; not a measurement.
{"formula": "ZrAu3", "space_group": "Pmmn", "property": "shifts of the vibrations at Γ with pressure", "method": {"name": "harmonic modes at Γ, from force constants by perturbation theory in r²SCAN, in cells with 2% less and more volume, with the shape and atoms relaxed", "program": "The DFT code, with our own scripts for the modes and their slopes", "known_error": "In our only test on a metal, Sb, the slope was nearly twice the measured one, while in 14 insulators without moments, half of 62 measured slopes, all under 10 cm⁻¹ per GPa, were met within 0.4."}, "notes": ["A Grüneisen parameter is −d ln ν/d ln V, and a slope is that times the frequency over the bulk modulus, both at zero pressure and 0 K.", "In our tests, two codes' Grüneisen parameters differed by up to 0.15 for lines above 170 cm⁻¹, and mostly by up to 0.4 for those from 90 to 150, and none under 90 was compared. For a line near 90 cm⁻¹ that pressure softens fast, they were −5.9 and −4.4.", "In our tests on 20 non-magnetic metals in r²SCAN, 1.5 times the k-points along each axis changed the highest line's Grüneisen parameter by 3% or less in 18, and by 10 and 14% in the other two.", "The k-points can move a metal's low modes far: in our tests a denser mesh raised one by half in one metal, and made a large imaginary one real in another.", "The values leave out spin–orbit coupling."], "caution": "Some of these results are doubtful; see the notes after them.", "values": {"highest_mode_slope_cm-1_per_GPa": 2.7, "highest_mode_gruneisen_parameter": 2.4, "least_gruneisen_parameter_of_modes_from_50_cm-1": 1.9, "modes": [{"frequency_cm-1": 56, "symmetry": "B3g", "allowed_in": "Raman", "gruneisen_parameter": 3.3, "slope_cm-1_per_GPa": 1.2, "kinetic_energy_and_motion": "Au 91%"}, {"frequency_cm-1": 67, "symmetry": "Ag", "allowed_in": "Raman", "gruneisen_parameter": 1.9, "slope_cm-1_per_GPa": 0.8, "kinetic_energy_and_motion": "Au 96%"}, {"frequency_cm-1": 68, "symmetry": "Au", "allowed_in": "neither Raman nor infrared", "gruneisen_parameter": 3.1, "slope_cm-1_per_GPa": 1.3, "kinetic_energy_and_motion": "Au 100%"}, {"frequency_cm-1": 75, "symmetry": "B2g", "allowed_in": "Raman", "gruneisen_parameter": 2.9, "slope_cm-1_per_GPa": 1.4, "kinetic_energy_and_motion": "Au 94%"}, {"frequency_cm-1": 82, "symmetry": "B3g", "allowed_in": "Raman", "gruneisen_parameter": 2.4, "slope_cm-1_per_GPa": 1.3, "kinetic_energy_and_motion": "Au 96%"}, {"frequency_cm-1": 87, "symmetry": "Ag", "allowed_in": "Raman", "gruneisen_parameter": 3.4, "slope_cm-1_per_GPa": 1.9, "kinetic_energy_and_motion": "Au 96%"}, {"frequency_cm-1": 88, "symmetry": "B2u", "allowed_in": "infrared", "gruneisen_parameter": 2.4, "slope_cm-1_per_GPa": 1.3, "kinetic_energy_and_motion": "Au 99%"}, {"frequency_cm-1": 93, "symmetry": "B2u", "allowed_in": "infrared", "gruneisen_parameter": 3.4, "slope_cm-1_per_GPa": 2.0, "kinetic_energy_and_motion": "Au 100%"}, {"frequency_cm-1": 97, "symmetry": "B3u", "allowed_in": "infrared", "gruneisen_parameter": 3.1, "slope_cm-1_per_GPa": 1.9, "kinetic_energy_and_motion": "Au 100%"}, {"frequency_cm-1": 102, "symmetry": "B2g", "allowed_in": "Raman", "gruneisen_parameter": 2.3, "slope_cm-1_per_GPa": 1.5, "kinetic_energy_and_motion": "Au 79%, Zr 21%"}, {"frequency_cm-1": 105, "symmetry": "B1u", "allowed_in": "infrared", "gruneisen_parameter": 2.9, "slope_cm-1_per_GPa": 1.9, "kinetic_energy_and_motion": "Au 100%"}, {"frequency_cm-1": 107, "symmetry": "B3g", "allowed_in": "Raman", "gruneisen_parameter": 2.3, "slope_cm-1_per_GPa": 1.6, "kinetic_energy_and_motion": "Au 92%"}, {"frequency_cm-1": 113, "symmetry": "B1g", "allowed_in": "Raman", "gruneisen_parameter": 2.5, "slope_cm-1_per_GPa": 1.8, "kinetic_energy_and_motion": "Au 100%"}, {"frequency_cm-1": 121, "symmetry": "Ag", "allowed_in": "Raman", "gruneisen_parameter": 2.3, "slope_cm-1_per_GPa": 1.8, "kinetic_energy_and_motion": "Au 76%, Zr 24%"}, {"frequency_cm-1": 128, "symmetry": "B1u", "allowed_in": "infrared", "gruneisen_parameter": 2.1, "slope_cm-1_per_GPa": 1.7, "kinetic_energy_and_motion": "Au 97%"}, {"frequency_cm-1": 141, "symmetry": "B3g", "allowed_in": "Raman", "gruneisen_parameter": 3.4, "slope_cm-1_per_GPa": 3.0, "kinetic_energy_and_motion": "Zr 79%, Au 21%"}, {"frequency_cm-1": 142, "symmetry": "B2u", "allowed_in": "infrared", "gruneisen_parameter": 3.2, "slope_cm-1_per_GPa": 2.9, "kinetic_energy_and_motion": "Zr 85%"}, {"frequency_cm-1": 160, "symmetry": "B3u", "allowed_in": "infrared", "gruneisen_parameter": 2.5, "slope_cm-1_per_GPa": 2.6, "kinetic_energy_and_motion": "Zr 86%"}, {"frequency_cm-1": 170, "symmetry": "B1u", "allowed_in": "infrared", "gruneisen_parameter": 2.47, "slope_cm-1_per_GPa": 2.7, "kinetic_energy_and_motion": "Zr 83%, Au 17%"}, {"frequency_cm-1": 176, "symmetry": "B2g", "allowed_in": "Raman", "gruneisen_parameter": 2.53, "slope_cm-1_per_GPa": 2.8, "kinetic_energy_and_motion": "Zr 73%, Au 27%"}, {"frequency_cm-1": 178, "symmetry": "Ag", "allowed_in": "Raman", "gruneisen_parameter": 2.4, "slope_cm-1_per_GPa": 2.7, "kinetic_energy_and_motion": "Zr 68%, Au 32%"}], "bulk_modulus_GPa": 157, "percent_change_of_axes_for_1_percent_of_volume": {"a": 0.33, "b": 0.44, "c": 0.23}}, "structure": {"origin_choice": 2, "cell": {"a": 4.841, "b": 6.129, "c": 4.923}, "sites": [["Zr", "2a", 0.25, 0.25, 0.1612], ["Au", "2b", 0.25, 0.75, 0.16], ["Au", "4e", 0.25, 0.5032, 0.6646]], "relaxed_in": "r²SCAN", "starting_structure": "a calculated one from the Materials Project"}, "ground_state": {"method": "r²SCAN", "program": "dft", "energy_above_hull_meV_per_atom": 0, "magnetic_order": "none"}, "notes_on_the_results": {"notes": ["If it's really a metal, free electrons largely hide the infrared lines.", "A separate calculation of its harmonic spectrum, by frozen waves, found no imaginary mode at its own wavevectors."]}, "run_times": {"this_property": ["r²SCAN relaxation in a fixed cell, 8 runs (8 atoms, 588 k-points): from 8 s (1 step) to 20 s (4 steps) on 16 vCPUs (AMD EPYC), summing to 1.8 min.", "r²SCAN DFPT Γ-point phonons with their ground state, 3 runs (8 atoms, 588 k-points): 7.1 to 9.1 min each on 16 vCPUs (AMD EPYC), summing to 25 min.", "Together these used 7.2 vCPU-hours."]}}